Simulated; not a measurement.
{"property": "adsorption energy", "adsorbate": "Cl", "adsorbate_name": "chlorine atom", "adsorbate_formula": "Cl", "surface": "bare anatase TiO₂(101)", "series": ["Adsorption of single atoms on bare anatase TiO₂(101), changing the element", "Adsorption of Cl on bare oxides, changing the oxide", "Adsorption of Cl on bare TiO₂ and SrTiO₃, changing the form and face"], "definition": "The energy of the slab with one adsorbate, less those of the relaxed clean slab and the free adsorbate, so that a negative one means binding. It has no zero-point, thermal or spin–orbit term.", "method": "Plane-wave PAW DFT, with a dipole correction and Gaussian smearing of 0.01 eV, extrapolated to none. r²SCAN+rVV10 relaxed the slabs at a cutoff of 570 eV with the Γ point. rev-vdW-DF2, RPBE-D3, HSE06-D3 and ωB97M-V are self-consistent single points on those structures, at 510 eV (570 for ωB97M-V). D3 is the dftd3 library's, with zero damping for RPBE and Becke–Johnson damping for HSE06. The free adsorbate is in a box, at Γ. The DFT code's cutoffs are the middle of a smooth edge, and its single points have its search for lower electronic states. Its runs with the adsorbate are spin-polarised, with the total moment held.", "slab": "The slab was cut from the bulk crystal, with 4 corrugated layers, of which the lowest is held. Its back is bare and relaxed. Its cell has 96 O and 48 Ti, and one adsorbate on one side, which is 0.86 per nm².", "search": "The learned potential PET-MAD with D3 proposed poses from 64 starts and 8 further moves. DFT took a few steps in 2 trials, and went on to relax 2. The search didn't look for reactions with the surface or for sites beneath it, which may lie lower. Starts were put in contact, so a barrier may lie between the gas and a structure here.", "known_errors": "Against 25 measured energies of small molecules on bare MgO, TiO₂ and ZnO, r²SCAN+rVV10 passed our check. It missed them by 0.12 eV on average (20% of their mean), always binding too strongly, and changes between like cases by 0.08 eV (23%). The other methods' errors in the energies were 9% in rev-vdW-DF2, 17% in RPBE-D3, 24% in HSE06-D3 and 19% in ωB97M-V. None of those adsorbates had Cl, so this case counts as unchecked. In 76 adsorptions of molecules on silicon and, less often, its oxide and nitride, mostly weak ones, the mean differences from our values corrected to CCSD(T) were 8% (0.05 eV) for r²SCAN+rVV10, 10% for rev-vdW-DF2, 12% for ωB97M-V, 15% for RPBE-D3 and 17% for HSE06-D3. In 70 random cases, two searches that were at least as thorough as this one differed by over 0.05 eV in five (by up to 1.2 eV, or about 50%), and in a sixth only one of them found a minimum with the molecule whole. So a lower structure is missed in a few per cent or more. In 25 cases, 1.3 to 2 times the area moved the energy by 0.02 eV on average (1%), and 0.19 at most. In 27 cases on nine crystalline faces, a slab half as thick again moved it by 0.01 eV on average (1%) and 0.08 at most, but on rutile TiO₂(110) the thickness moved it by up to 0.3 eV (12%).", "adsorption_energy_eV": {"r²SCAN+rVV10": -0.7, "rev-vdW-DF2": -0.72, "RPBE-D3": -0.54, "HSE06-D3": -0.57, "ωB97M-V": -0.35}, "the_same_from_half_of_Cl2_eV": {"r²SCAN+rVV10": 0.6, "rev-vdW-DF2": 0.69, "RPBE-D3": 0.76, "HSE06-D3": 0.75, "ωB97M-V": 0.9}, "in_r²SCAN+rVV10": {"geometry": {"about": "A bond here is a distance within 0.4 Å of the sum of two covalent radii, or 0.3 Å with H.", "binding": "It is bonded to 1 Ti of the surface.", "bonds_to_the_surface": {"adsorbate Cl to surface Ti (which had bonds to 5 O)": {"ang": [2.53], "bond_index_ICOBI": [0.34]}}, "height_of_its_lowest_Cl_over_the_outermost_O_ang": 1.46, "largest_move_in_the_slab_but_for_H_ang": {"Ti": 0.16}, "shortest_distance_to_its_periodic_images_ang": 10.25}, "parts_of_the_energy_eV": {"straining_the_slab": 0.24, "joining_the_two_in_those_shapes": -0.94}, "rVV10's_term_within_the_whole_eV": -0.14, "bader_charges_e": {"net_on_the_adsorbate's_atoms": -0.23, "at_its_closest_bonds_before_and_after": {"surface Ti (which had bonds to 5 O)": [2.29, 2.31]}}, "shift_of_the_vacuum_level_on_adsorption_eV": 0.15, "moments_muB": {"free_adsorbate": 1.0, "clean_slab": 0.0, "slab_with_the_adsorbate": 1.0, "of_which_on_the_adsorbate_by_hirshfeld": 0.61, "largest_on_an_atom_of_the_slab": {"O": 0.35}}, "vibrations": {"about": "Harmonic and unscaled. The slab is fixed but for atoms bonded to the adsorbate (unless 6.5 or more times as heavy as their partner), so some modes are partly the slab's. The zero-point change is with all of it fixed. The adsorbed list has only modes with over 12% of their kinetic energy on the adsorbate. Modes against the surface are rough, and those under 100 cm⁻¹ aren't listed.", "adsorbed_per_cm": [193], "change_of_zero_point_energy_on_adsorption_eV": 0.03}, "structure": {"about": "In Å, from the slab's nearest atom, with z along the outward normal.", "cell_ang": [[11.325, 0.0, 0.0], [0.0, 10.247, 0.0], [0.0, 0.0, 30.0]], "adsorbate": ["Cl 1.04 -0.38 2.13"], "nearest_atoms_of_the_slab": ["O 0.00 0.00 0.00", "Ti 1.96 0.48 -0.06", "O 2.00 2.14 0.69", "O 1.90 -1.48 -0.76", "O 0.01 -3.07 0.65", "Ti 0.03 -1.91 -0.77", "O 3.81 -0.05 0.04", "Ti -1.93 0.47 -0.18", "O -1.89 2.07 0.68", "O 3.78 -3.05 0.66"]}}, "orbital_levels_from_the_vacuum_eV": {"about": "A thin slab's edges differ from a thick crystal's, and may be those of either face. An empty level within 1.2 eV of the vacuum is left out.", "r²SCAN+rVV10": {"clean_slab_over_the_whole_zone": {"highest_filled": -7.73, "lowest_empty": -4.96}, "free_adsorbate": {"highest_filled": -8.41, "lowest_empty": -7.13}, "clean_slab_on_the_mesh": {"highest_filled": -7.85, "lowest_empty": -4.96}, "with_the_adsorbate_on_the_mesh": {"highest_filled": -7.98, "lowest_empty": -6.57, "shares_of_those_on_the_adsorbate": [0.1, 0.59]}}, "HSE06": {"clean_slab_over_the_whole_zone": {"highest_filled": -8.46, "lowest_empty": -4.55}, "free_adsorbate": {"highest_filled": -9.18, "lowest_empty": -6.64}, "clean_slab_on_the_mesh": {"highest_filled": -8.58, "lowest_empty": -4.55}, "with_the_adsorbate_on_the_mesh": {"highest_filled": -8.67, "lowest_empty": -6.13, "shares_of_those_on_the_adsorbate": [0.04, 0.61]}}}, "runs_below": "They are those on the slab with its adsorbate, and any that ran out of memory. The references' had like inputs, and are left out with their warnings. The first steps were stopped after six on purpose, which the DFT code can call a failure.", "run_times": ["search for poses with the learned potential PET-MAD-S 1.6.0 and D3 (145 atoms): 819 s on 16 vCPUs (AMD EPYC).", "r²SCAN+rVV10 first steps from several poses in the DFT code (145 atoms): 478 s on 8 vCPUs (AMD EPYC).", "r²SCAN+rVV10 relaxation, 2 runs (145 atoms): 171 to 241 s each on 8 vCPUs (AMD EPYC).", "r²SCAN+rVV10 forces at displaced structures, for vibrations, in the DFT code (145 atoms): 1,136 s on 8 vCPUs (AMD EPYC).", "r²SCAN+rVV10 single point (145 atoms): 476 s on 8 vCPUs (AMD EPYC).", "rev-vdW-DF2 and RPBE single points (145 atoms): 337 s on 8 vCPUs (AMD EPYC).", "HSE06 single point (145 atoms): 40 s on one H200.", "ωB97M-V single point (145 atoms): 81 s on one H200."]}